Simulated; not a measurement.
{"formula": "LiUI4Br2", "space_group": "C2/m", "property": "effective masses", "method": {"name": "r²SCAN+rVV10 without spin–orbit coupling or phonons, as the bare bands' conductivity masses, averaged over each edge's carriers at 300 K", "program": "The DFT code and BoltzTraP2 26.3.1"}, "notes": ["A carrier's mass is the harmonic mean over directions.", "The distance to the next band is the least at one k-point, among the states within 0.1 eV of the edge.", "The moments are held in their order, which a real crystal may have lost at 300 K. Another order, even of nearly the same energy, can halve or double a heavy mass.", "Values are capped at 50 mₑ. A heavier mass is only rough, and the interpolation's noise can make it far too light.", "In reality an actinide's 5f bands are much changed by spin–orbit coupling and by correlation, which are left out, so the figures for any edge that is made of them are only a rough guide.", "The remaining notes are on the crystal's structure and ground state.", "A partly filled 5f shell has several states in r²SCAN, and a calculation can end in one that is up to 0.1 eV per atom above the lowest, with another gap and another ranking of the magnetic orders.", "The ground state's moments on uranium are the spins alone, without the orbital moments that spin–orbit coupling brings. The real moments on uranium, and their order, may be quite different, or they may vanish.", "r²SCAN puts the filled 5f levels of uranium too high and the empty ones too low, so the real gap may be much wider than r²SCAN's, as it was by 1.5 to 2 eV in our tests of three dioxides.", "r²SCAN+rVV10 can choose the wrong magnetic order, or give one to a crystal that really has none."], "caution": "Some of these results are doubtful; see the notes after them.", "values": {"electron_mass_mₑ": 6.2, "electron_masses_by_direction_mₑ": {"at 2° from c": 2.4, "at 2° from the normal to the bc plane": 16, "along b": "over 50"}, "electron_density_of_states_mass_mₑ": 5.7, "effective_density_of_conduction_states_at_300_K_per_cm3": 3.4e+20, "distance_to_the_next_conduction_band_of_its_spin_eV": 0.04, "hole_mass_mₑ": 2.3, "hole_masses_by_direction_mₑ": {"along b": 1.5, "at 12° from [10−1]": 2.6, "at 11° from [101]": 4.0}, "hole_density_of_states_mass_mₑ": 3.1, "effective_density_of_valence_states_at_300_K_per_cm3": 1.4e+20, "distance_to_the_next_valence_band_of_its_spin_eV": 0.05}, "structure": {"cell": {"a": 6.886, "b": 12.658, "c": 6.923, "beta": 94.25}, "sites": [["Li", "2a", 0, 0, 0], ["U", "2c", 0, 0, 0.5], ["I", "8j", 0.1856, 0.1601, 0.755], ["Br", "4i", 0.2995, 0, 0.2704]], "relaxed_in": "r²SCAN+rVV10", "starting_structure": "a calculated one, made by putting other elements into a structure from the Materials Project or the Crystallography Open Database and relaxing it with the learned potential PET-OMat"}, "ground_state": {"method": "r²SCAN+rVV10", "program": "dft", "energy_above_hull_meV_per_atom": 12, "magnetic_order": "antiferromagnetic"}, "notes_on_the_results": {"notes": ["Electrons: 2.42 mₑ at 2° from c, 15.5 at 2° from the normal to the bc plane and 330 along b, with a harmonic mean of 6.23. Their density-of-states mass, with all bands and valleys, is 5.66 mₑ. At the edge's own wavevector, the next band of its spin lies 0.17 eV higher. Among the states within 0.1 eV of the edge, that vertical distance falls to about 0.04 eV.", "The magnetic cell is twice as large as the crystal's primitive cell. That folds the bands, so the next band can be the same one, brought from another wavevector."], "on_the_method": {"known_error": "We have no test on magnets or on bands as narrow as its electrons', whose masses depend strongly on the functional, and whose real carriers often hop as small polarons."}}, "run_times": {"this_property": ["r²SCAN+rVV10 single point with band energies, 6 runs (16 atoms, 72 k-points, spin-polarised): from 13 s (bands at 1 k-point) to 2.3 min (bands at 257 k-points) on 16 vCPUs, summing to 6.5 min.", "BoltzTraP2, band interpolation and Boltzmann transport (16 atoms, 26 bands, 489 irreducible k-points): 6 s on 4 vCPUs (AMD EPYC).", "Together these used 1.7 vCPU-hours."]}}